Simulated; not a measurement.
{"formula": "Nb2CrB2", "space_group": "P4/mbm", "property": "pair of antisites", "of": {"defect": "two of B, Cr and Nb on each other's sites", "charge": 0}, "method": {"name": "r²SCAN supercell, relaxed in a fixed cell", "program": "dft", "known_error": "It wasn't checked against measurement; in our tests larger cells changed it by up to 0.52 eV, and may change it by more where the two atoms aren't neighbours or leave their sites."}, "notes": ["The remaining notes are on the crystal's structure and ground state.", "r²SCAN puts the magnetic metals Cr, Fe and Co too low in energy beside many of their compounds, so one that has been made can seem unstable, most of all where that element is among its competing phases."], "caution": "The crystal's structure or ground state is in some doubt; see the notes after the results.", "values": {"energy_to_exchange_two_nearby_atoms_eV": null}, "structure": {"cell": {"a": 5.936, "c": 3.24}, "sites": [["Nb", "4g", 0.181, 0.681, 0], ["Cr", "2b", 0, 0, 0.5], ["B", "4h", 0.39, 0.89, 0.5]], "relaxed_in": "r²SCAN", "starting_structure": "a calculated one from the Materials Project"}, "ground_state": {"method": "r²SCAN", "program": "dft", "energy_above_hull_meV_per_atom": 23, "magnetic_order": "ferromagnetic", "kind_of_order_is_decided_in_this_method": false}, "notes_on_the_results": {"notes": ["Its energy isn't settled. A pair that lies 4.42 eV above the cheapest fails a check. It changes the moments of atoms over 5.1 Å away by up to 0.7 μB, so the supercell has left the crystal's magnetic state. In a supercell of 80 atoms that repeats every 10.6 Å, the calculation gave 1.77 eV for the exchange of Cr–Nb (2.71 Å). The cell's net moment changed by +0.21 μB. A lone swap's energy in this crystal may be very different, so nothing here counts as a value. A learned potential (PET-OMat) gave DFT its first guess. B–Nb (2.39 Å) and B–Nb (2.41 Å) don't count, since on relaxing one of the two atoms goes back to its own site.", "The remaining notes are on the crystal's structure and ground state.", "The magnetic order is undecided, since the lowest states are too close to rank with confidence. DFT often gives a metal weak moments that the real one lacks, so this one's may not be real."]}, "run_times": {"this_property": ["The learned potential PET-OMat, relaxations of a supercell with an antisite pair, 2 runs (80 atoms): 32 s (4 defect positions) and 1.7 min (2 defect positions) on 16 vCPUs (Intel Xeon).", "r²SCAN relaxation in a fixed cell, 7 runs (80 atoms, 3×3×3 k-mesh, spin-polarised): from 3.1 min (4 steps) to 10 min (15 steps) on 16 vCPUs (AMD EPYC), summing to 43 min.", "r²SCAN single point, 14 runs (spin-polarised): from 15 s (10 atoms, 1,536 k-points) to 26 min (80 atoms, 192 k-points) on 16 vCPUs (AMD EPYC), summing to 86 min.", "r²SCAN single point (10 atoms, 216 k-points, spin-polarised): 11 s on 4 vCPUs (AMD EPYC).", "Together these used 35 vCPU-hours.", "Its runs, timed or not, include those on the perfect crystal."]}}